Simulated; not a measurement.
{"formula": "NbV2S6", "space_group": "C2/m", "property": "orbital make-up of the electronic states", "method": {"name": "r²SCAN+rVV10, with Löwdin's projections of the states", "program": "our DFT code", "known_error": "In our tests on 61 crystals, our DFT code and VASP agreed within 0.05 eV on a centre and 1 point on a share nine times in ten, but another choice of orbitals often changes a share by 10 to 60% of itself, and typically moves a centre by 0.1 eV, or by 0.3 for an early metal's d and 0.7 for a metal's p."}, "notes": ["Our DFT code projects the states on free atoms' orbitals, made orthogonal by Löwdin's method, and our own script averages over energy, so counts and shares are approximate.", "A shell's centre is the mean energy of the middle 80% of its filled states, over all its element's atoms, and its marks are the means around their 10% and 90% points. Its count includes its share of the bonds, so a formally empty shell has one too.", "Energies are from the Fermi level, and states are counted down to −17 eV. A shell may have gaps between its marks, so its centre is a mean and needn't be a level. Weight in a distant band can pull a mark far out, and the centre too.", "Densities of states are of both spins, and are converged to about 5%, except beside narrow peaks and in dips. Those at the Fermi level are averaged over about 0.1 eV, so beside a steep edge they take in its tail.", "The rest of the states lies in shells that aren't named, such as most elements' outer s, or in no orbital, as between the atoms. Most metals' empty p shells aren't projected on, so their neighbours' counts and shares take in part of that weight.", "The remaining notes are on the crystal's structure and ground state.", "Without a U, r²SCAN+rVV10 can turn an insulating sulfide or selenide with moments into a metal, as r²SCAN did GaV₄S₈ in our tests, though most such metals had no gap in HSE06 either.", "r²SCAN+rVV10 can give a metal moments that are too large, or that the real one lacks, and can choose the wrong order."], "caution": "The crystal's structure or ground state is in some doubt; see the notes after the results.", "values": {"filled_shells": {"Nb 4d": {"electrons_per_atom": 3.9, "centre_eV": null, "lower_mark_eV": null, "upper_mark_eV": -1.3}, "V 3d": {"electrons_per_atom": 3.7, "centre_eV": -2.79, "lower_mark_eV": -6.6, "upper_mark_eV": -0.5}, "S 3p": {"electrons_per_atom": 4.4, "centre_eV": -3.46, "lower_mark_eV": -5.3, "upper_mark_eV": -1.5}}, "states_at_the_fermi_level_per_eV_per_atom": 0.44, "mean_states_per_eV_per_atom_in_ranges_from_the_fermi_level": {"−1.5 to 0 eV": 0.36, "−0.3 to 0 eV": 0.26, "0 to 0.3 eV": 0.6, "0 to 1.5 eV": 0.65}, "shares_at_the_fermi_level_percent": {"V 3d": 57, "S 3p": 29, "Nb 4d": 11, "the rest": 2}, "states_at_the_fermi_level_per_eV_per_atom_of_its_element": {"Nb 4d": 0.44, "V 3d": 1.12, "S 3p": 0.19}}, "structure": {"cell": {"a": 15.25, "b": 3.324, "c": 7.113, "beta": 108.57}, "sites": [["Nb", "2a", 0, 0, 0], ["V", "4i", 0.3257, 0, 0.6584], ["S", "4i", 0.1689, 0, 0.0959], ["S", "4i", 0.1672, 0, 0.5756], ["S", "4i", 0.4958, 0, 0.7448]], "relaxed_in": "r²SCAN+rVV10", "starting_structure": "a calculated one from the Alexandria database"}, "ground_state": {"method": "r²SCAN+rVV10", "program": "our DFT code", "energy_above_hull_meV_per_atom": 56, "magnetic_order": "ferromagnetic", "kind_of_order_is_decided_in_this_method": false}, "notes_on_the_results": {"notes": ["Part of Nb 4d lies far down, among the s bands, which pull its lower mark down to −10.4 eV, and can pull its centre too, which comes out at −4.25 eV, so neither is given as a value.", "Within 1.5 eV of the Fermi level the density of states, per eV and atom and averaged over about 0.1 eV, is highest (0.86) at +1.25 eV. Within 1.5 eV of the Fermi level it is lowest (0.22) at −0.25 eV.", "The remaining notes are on the crystal's structure and ground state.", "The search of magnetic orders also led to another form, with space group P-1 and 19.35 Å³ per atom, which is 10 meV per atom lower, and which the energy above the hull doesn't count.", "The magnetic order is undecided, since the lowest states are too close to rank with confidence."]}, "run_times": {"this_property": ["Our DFT code, r²SCAN+rVV10 single point with density of states (9 atoms, 726 k-points, 4,000-point k-mesh for the density of states, spin-polarised): 1.8 min on 16 vCPUs (AMD EPYC)."]}}